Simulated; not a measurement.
{"formula": "Zr2FeAg", "space_group": "P4/mmm", "property": "relaxed structure and formation energy", "method": {"name": "r²SCAN", "program": "dft", "known_error": "On magnetic metals in our tests, it missed measured formation enthalpies by 0.08 eV per atom and volumes by 2% on average. Its competing phases and elements may have used any of our builds. Put on one zero, their energies agreed within 0.13 meV per atom in nine of ten, but about one magnetic run in fifty ended in another state."}, "notes": ["A learned potential took the relaxation's first steps, and DFT finished it. No distortion of lower symmetry was looked for, except any that an order of spins or orbitals brings, so the crystal may be unstable against one.", "The hull is built from a list of measured and predicted phases of these elements, in the same method. Most of those were relaxed by a learned potential and then loosely by DFT, which in a few left the potential's cell as it was.", "In our tests the cohesive energies of 22 transition metals missed by 0.4 eV per atom on average, and a compound carries its elements' errors in proportion.", "The states at the Fermi level are averaged over about 0.1 eV.", "The formation energy is relative to ω-Zr (lower in r²SCAN than its usual form), ferromagnetic bcc Fe and fcc Ag.", "Our list of phases has no other structure of this formula, so none was compared.", "r²SCAN puts the magnetic metals Cr, Fe and Co too low in energy beside many of their compounds, so one that has been made can seem unstable, most of all where that element is among its competing phases. In our tests, the formation energies of CoSb, Co₂P, Zr₂Co, HfCo₂, FeGe, FeSi and Cr₃Si lay about 0.1 to 0.2 eV per atom above measured ones, but those of Pt's alloys with Cr or Fe (CrPt₃, FePt, FePt₃ and Fe₃Pt) lay about as far below.", "r²SCAN can give a metal moments that are too large, or that the real one lacks, and can choose the wrong order."], "structure": {"cell": {"a": 3.236, "c": 7.049}, "sites": [["Zr", "2g", 0, 0, 0.2208], ["Fe", "1c", 0.5, 0.5, 0], ["Ag", "1d", 0.5, 0.5, 0.5]], "relaxed_in": "r²SCAN", "before_relaxation": {"source": "a calculated one from the Alexandria database", "space_group": "P4/mmm", "cell": {"a": 3.128, "c": 7.505}, "sites": [["Zr", "2g", 0, 0, 0.2128], ["Fe", "1c", 0.5, 0.5, 0], ["Ag", "1d", 0.5, 0.5, 0.5]]}}, "values": {"formation_energy_eV_per_atom": -0.047, "energy_above_hull_meV_per_atom": 95, "cohesive_energy_eV_per_atom": 4.78, "band_gap_eV": 0.0, "states_at_fermi_level_per_eV_per_atom": 0.84, "unenhanced_sommerfeld_coefficient_mJ_per_K2_per_mol_of_atoms": 1.99, "density_g_per_cm3": 7.79, "volume_Å3_per_atom": 18.45, "magnetic_order": "antiferromagnetic", "kind_of_order_is_decided_in_this_method": true, "net_moment_μB_per_formula_unit": 0.0, "dimensions_of_bonding": 3, "is_polar": false, "nearest_neighbours_Å": {"Zr–Fe": 2.77, "Zr–Ag": 3.02}, "neighbours": {"Zr": "4 Fe at 2.77 Å, 4 Ag at 3.02 Å and 5 Zr (1 at 3.11 and 4 at 3.24 Å)", "Fe": "8 Zr at 2.77 Å and 4 Fe at 3.24 Å", "Ag": "8 Zr at 3.02 Å and 4 Ag at 3.24 Å"}, "shortest_distances_of_other_pairs_Å": {"Fe–Ag": 3.52}, "lowest_mixture_of_other_formulas": [{"formula": "Zr2Ag", "space_group": "I4/mmm", "share_of_atoms": 0.375, "formation_energy_eV_per_atom": -0.097, "structure_is_from": "the Materials Project"}, {"formula": "ZrFe2", "space_group": "Fd-3m", "share_of_atoms": 0.375, "formation_energy_eV_per_atom": -0.199, "structure_is_from": "the Materials Project"}, {"formula": "ZrAg", "space_group": "P4/nmm", "share_of_atoms": 0.25, "formation_energy_eV_per_atom": -0.123, "structure_is_from": "the Materials Project"}], "energy_above_that_mixture_meV_per_atom": 95}, "run_times": {"relaxation_and_ground_state": ["The learned potential PET-OMat, first guess at the structure, which DFT may not use (4 atoms): 7 s on 4 vCPUs (Intel Xeon).", "r²SCAN single point, 14 runs: from 4 s (4 atoms, 432 k-points, light settings) to 36 s (16 atoms, 128 k-points, spin-polarised, light settings) on 4 vCPUs (AMD EPYC), summing to 2.9 min.", "r²SCAN single point, 2 runs (spin-polarised): 19 s (16 atoms, 108 k-points, light settings) and 34 s (8 atoms, 1,452 k-points) on 16 vCPUs (AMD EPYC).", "r²SCAN relaxation, 2 runs (4 atoms, spin-polarised): 11 s (512 k-points, 5 steps) and 15 s (576 k-points, 6 steps) on 4 vCPUs (AMD EPYC).", "r²SCAN relaxation, 4 runs (spin-polarised): from 14 s (8 atoms, 243 k-points, 7 steps) to 25 s (4 atoms, 2,904 k-points, 6 steps) on 16 vCPUs (AMD EPYC), summing to 75 s.", "r²SCAN single point, 3 runs (4 atoms, spin-polarised, light settings): from 15 s (432 k-points) to 20 s (512 k-points) on 4 vCPUs (AMD EPYC), summing to 50 s.", "r²SCAN single point with band energies (8 atoms, 1,452 k-points, bands at 162 k-points, spin-polarised): 30 s on 16 vCPUs (AMD EPYC).", "Together these used 59 vCPU-minutes."]}}